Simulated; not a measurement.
{"formula": "Cr3Al", "space_group": "Immm", "property": "electric field gradients and quadrupole couplings", "method": {"name": "r²SCAN", "program": "dft", "known_error": "In our tests on 74 crystals, none a known magnet or with a U, 83 quadrupole couplings lay typically 10% from the measured ones, but small ones can be far off, and in four salts with nearly degenerate d orbitals Fe's Mössbauer splittings were mostly 1.6 to 3 times too large."}, "notes": ["The gradients are for atoms at rest. Vzz is the tensor's principal value of largest size. A coupling is the size of eQVzz/h, for the isotope's tabulated quadrupole moment Q (Stone, IAEA, INDC(NDS)-0833, 2021). A site's number counts its element's sites in the structure's order.", "The gradients are those of the magnetic state, whose order, uneven filling of the orbitals or slight distortion can give a site a gradient or an asymmetry that the structure's symmetry forbids. Where it makes a site's atoms differ, the largest is given. An NQR line leaves out the hyperfine field of that order, which would split it.", "The remaining notes are on the crystal's structure and ground state.", "In an intermetallic compound, boride, carbide or silicide of a transition metal, the gap in r²SCAN can be too wide as well as too narrow.", "r²SCAN can choose the wrong magnetic order, or give one to a crystal that really has none."], "caution": "Some of these results are doubtful; see the notes after them.", "structure": {"cell": {"a": 3.011, "b": 4.213, "c": 8.394}, "sites": [["Cr", "2a", 0, 0, 0], ["Cr", "4j", 0.5, 0, 0.2414], ["Al", "2c", 0.5, 0.5, 0]], "relaxed_in": "r²SCAN", "starting_structure": "a calculated one from the Alexandria database"}, "values": {"sites": {"Cr1": {"Vzz_1e21_V_per_m2": -1.48, "asymmetry": 0.97, "isotope": "53Cr", "quadrupole_coupling_size_MHz": 5.36, "highest_NQR_line_MHz": 3.07}, "Cr2": {"Vzz_1e21_V_per_m2": -0.96, "asymmetry": 0.52, "isotope": "53Cr", "quadrupole_coupling_size_MHz": 3.49, "highest_NQR_line_MHz": 1.82}, "Al": {"Vzz_1e21_V_per_m2": -0.6, "asymmetry": 0.97, "isotope": "27Al", "quadrupole_coupling_size_MHz": 2.12, "highest_NQR_line_MHz": 0.563}}}, "ground_state": {"method": "r²SCAN", "program": "dft", "energy_above_hull_meV_per_atom": 0, "magnetic_order": "antiferromagnetic"}, "notes_on_the_results": {"notes": ["By Löwdin's projections, Al's p orbital along the axis of Vzz holds 0.91 electrons, and the two across it 0.85 each on average. These counts move charge from anions to cations, so they compare only between sites with like neighbours, and to about 0.03 electron. In our tests an imbalance of under 0.2 electron followed the gradient poorly.", "Where the asymmetry is near 1, Vzz's sign and axis say little."]}, "run_times": {"this_property": ["r²SCAN single point with electric field gradients (8 atoms, 378 k-points, spin-polarised): 41 s on 4 vCPUs (Intel Xeon).", "r²SCAN single point (8 atoms, 378 k-points, spin-polarised): 65 s on 4 vCPUs (Intel Xeon).", "Together these used 7.1 vCPU-minutes."]}}